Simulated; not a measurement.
{"formula": "CdIn2I2Br2", "space_group": "C2/m", "property": "one free layer's structure and bands, and the energy to peel it off the crystal", "method": {"name": "r²SCAN+rVV10, with HSE06 for the gap that is marked so", "program": "dft", "known_error": "In our tests its exfoliation energies lay within the wide scatter of measurements for three crystals and 35% under the one measurement for a fourth, the gaps of 11 monolayers were on average a fifth narrower than tunnelling spectra give on a substrate (which itself narrows them), and the ionisation energies of three dichalcogenides were within 0.15 eV of the usual values on a substrate, so that with the narrow gaps their affinities came out 0.4 to 0.6 eV too large, while wide-gap BN's ionisation energy was 1.5 eV too small. Those tests were all without HSE06."}, "notes": ["Here k is in the reciprocal vectors of the layer's cell.", "The layer's other figures leave out spin–orbit coupling.", "The layer was relaxed with about 14 Å of vacuum between its images, keeping its symmetry, and wasn't tested for distortions or unstable vibrations. Its cell is converged to about 0.3% by its stress, with any steps made between relaxations in fixed cells.", "The space group and the ground state are the bulk crystal's, as are the sizes of the errors in the later notes, though their warnings about the method hold for the layer too.", "The remaining notes are on the crystal's structure and ground state.", "The gap of a halide in r²SCAN+rVV10 is typically 25 to 35% too narrow, by our tests."], "caution": "Some of these results are doubtful; see the notes after them.", "values": {"exfoliation_energy_meV_per_Å2": 16.2, "exfoliation_energy_meV_per_atom": 81, "layer_band_gap_eV": 2.46, "layer_gap_is_direct": false, "layer_least_direct_gap_eV": 2.7, "layer_valence_top_at": "k = (0, 0.5)", "layer_conduction_bottom_at": "a point near k = (0.41, −0.21)", "layer_band_gap_hse06_eV": 2.87, "layer_band_gap_with_spin_orbit_eV": 2.39, "layer_ionisation_energy_eV": 5.77, "layer_electron_affinity_eV": 3.31, "layer_magnetic_order": "none", "layer_thickness_between_outermost_nuclei_Å": 4.11, "layer_strain_when_freed_percent": {"least": -1.2, "greatest": 0.5}, "layer_spacing_in_the_crystal_Å": 7.03, "shortest_contact_between_layers_Å": 3.57}, "structure": {"free_layer": {"layer_group_in_its_standard_setting": "c2/m11", "cell": {"a": 4.252, "b": 8.415, "gamma": 104.63}, "columns": ["element", "x", "y", "height_Å"], "atoms": [["Cd", 0.0, 0.0, 0.0], ["In", 0.2164, 0.4328, -2.053], ["In", 0.7836, 0.5672, 2.053], ["I", 0.5401, 0.0801, -1.981], ["I", 0.46, 0.9199, 1.981], ["Br", 0.8344, 0.6687, -0.82], ["Br", 0.1656, 0.3313, 0.82]], "relaxed_in": "r²SCAN+rVV10"}, "bulk_crystal": {"cell": {"a": 15.283, "b": 4.302, "c": 8.701, "beta": 120.97}, "sites": [["Cd", "2a", 0, 0, 0], ["In", "4i", 0.13, 0, 0.5561], ["I", "4i", 0.4496, 0, 0.1816], ["Br", "4i", 0.202, 0, 0.2826]], "relaxed_in": "r²SCAN+rVV10", "starting_structure": "a calculated one from the Alexandria database"}}, "ground_state": {"method": "r²SCAN+rVV10", "program": "dft", "energy_above_hull_meV_per_atom": 46, "magnetic_order": "none"}, "notes_on_the_results": {"notes": ["Where the edges lie is less sure than the gap, since other valleys may come close.", "In HSE06, by the DFT code, at the same positions and without spin–orbit coupling, the layer's gap is 2.87 eV, indirect by 0.27 eV. The crystal's gap in HSE06 is 2.26 eV.", "In the DFT code's r²SCAN+rVV10, the layer's gap is 2.39 eV with spin–orbit coupling and 2.46 eV without.", "The shortest contact between the crystal's layers is In–In, which may be partly a chemical bond, unlike those in the van der Waals crystals of our tests."]}, "run_times": {"this_property": ["r²SCAN+rVV10 single point, 14 runs (7 atoms): from 6 s (18 k-points, cell with vacuum) to 23 s (15 k-points, cell with vacuum) on 4 vCPUs, summing to 3.1 min.", "r²SCAN+rVV10 relaxation in a fixed cell, 4 runs (7 atoms, 18 k-points, cell with vacuum): from 12 s (4 steps) to 36 s (6 steps) on 4 vCPUs, summing to 95 s.", "r²SCAN+rVV10 single point with band energies, 6 runs (7 atoms, 18 k-points, cell with vacuum): from 5 s (bands at 35 k-points) to 20 s (bands at 60 k-points) on 16 vCPUs, summing to 63 s.", "HSE06 single point with band energies (7 atoms, 20 k-points, bands at 2 k-points): 29 s on 32 vCPUs (Intel Xeon).", "HSE06 single point with band energies (7 atoms, 54 k-points, bands at 7 k-points): 22 s on 16 vCPUs (Intel Xeon).", "r²SCAN+rVV10+SOC single point with band energies (7 atoms, 15 k-points, bands at 13 k-points, cell with vacuum): 14 s on 16 vCPUs (Intel Xeon).", "Together these used 60 vCPU-minutes."]}}